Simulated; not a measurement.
{"formula": "Cs2Sb4S7", "space_group": "P2_1/c", "property": "relaxed structure and formation energy", "method": {"name": "r²SCAN+rVV10", "program": "dft"}, "notes": ["A learned potential took the relaxation's first steps, and DFT finished it. No distortion of lower symmetry was looked for, except any that an order of spins or orbitals brings, so the crystal may be unstable against one.", "The values with spin–orbit coupling rest on a further run, with no atom moved. All the others leave it out.", "The hull is built from a list of measured and predicted phases of these elements, in the same method. Most of those were relaxed by a learned potential and then loosely by DFT, which in a few left the potential's cell as it was.", "A label such as Cs1 counts that element's sites, in the structure's order.", "The formation energy is relative to bcc Cs, rhombohedral Sb and orthorhombic S₈.", "The gap in r²SCAN+rVV10 is typically 20 to 30% too narrow, by our tests."], "structure": {"cell": {"a": 11.082, "b": 12.292, "c": 11.681, "beta": 99.72}, "sites": [["Cs", "4e", 0.0242, 0.0715, 0.1676], ["Cs", "4e", 0.4584, 0.5471, 0.8093], ["Sb", "4e", 0.1438, 0.1475, 0.5906], ["Sb", "4e", 0.1967, 0.6427, 0.0493], ["Sb", "4e", 0.2976, 0.1395, 0.9483], ["Sb", "4e", 0.3662, 0.6598, 0.4201], ["S", "4e", 0.0932, 0.2037, 0.8953], ["S", "4e", 0.1999, 0.0286, 0.4382], ["S", "4e", 0.2008, 0.7264, 0.8325], ["S", "4e", 0.241, 0.504, 0.2268], ["S", "4e", 0.2626, 0.538, 0.5415], ["S", "4e", 0.3241, 0.2341, 0.1436], ["S", "4e", 0.4127, 0.705, 0.0843]], "relaxed_in": "r²SCAN+rVV10", "before_relaxation": {"source": "a calculated one from the Materials Project", "space_group": "P2_1/c", "cell": {"a": 11.377, "b": 12.379, "c": 11.976, "beta": 99.48}, "sites": [["Cs", "4e", 0.0219, 0.0702, 0.1709], ["Cs", "4e", 0.4539, 0.5454, 0.8057], ["Sb", "4e", 0.1495, 0.1457, 0.5905], ["Sb", "4e", 0.1975, 0.6422, 0.0513], ["Sb", "4e", 0.2971, 0.141, 0.949], ["Sb", "4e", 0.3626, 0.6602, 0.4243], ["S", "4e", 0.0984, 0.2039, 0.8986], ["S", "4e", 0.1975, 0.0261, 0.4394], ["S", "4e", 0.2011, 0.7286, 0.8387], ["S", "4e", 0.2433, 0.5043, 0.2225], ["S", "4e", 0.2609, 0.5356, 0.5399], ["S", "4e", 0.3278, 0.2386, 0.1366], ["S", "4e", 0.4076, 0.7049, 0.0828]]}}, "values": {"formation_energy_eV_per_atom": -0.688, "energy_above_hull_meV_per_atom": 0, "cohesive_energy_eV_per_atom": 3.32, "band_gap_eV": 1.8, "gap_is_direct": false, "least_direct_gap_eV": 1.81, "density_g_per_cm3": 4.14, "volume_Å3_per_atom": 30.16, "magnetic_order": "none", "formation_energy_with_spin_orbit_eV_per_atom": -0.681, "band_gap_with_spin_orbit_eV": 1.77, "least_direct_gap_with_spin_orbit_eV": 1.79, "dimensions_of_bonding": 3, "is_polar": false, "nearest_neighbours_Å": {"Sb–S": 2.38, "Cs–S": 3.46}, "neighbours": {"Cs1": "9 S at 3.46 to 3.93 Å and 1 Sb at 3.86 Å [1 more S at 4.44 Å]", "Cs2": "9 S at 3.49 to 4.11 Å and 1 Sb at 4.02 Å [1 more S at 4.40 Å]", "Sb1 and Sb4": "4 S (3 at 2.39 to 2.57 and 1 at 2.90 to 3.10 Å) [SbS₄, all to one side, with angles of 80 to 165°]", "Sb2": "4 S (2 at 2.48, 1 at 2.67 and 1 at 2.74 Å) [SbS₄, all to one side, with angles of 80 to 158°]", "Sb3": "4 S (3 at 2.38 to 2.53 and 1 at 3.11 Å) [SbS₃ trigonal pyramid]", "S1": "2 Sb at 2.38 and 2.90 Å (87° apart) and 3 Cs (1 at 3.65, 1 at 3.76 and 1 at 3.82 Å)", "S2": "2 Sb at 2.46 and 2.48 Å (96° apart) and 2 Cs at 3.46 and 3.58 Å", "S3": "2 Sb at 2.39 and 2.74 Å (87° apart) and 2 Cs at 3.52 and 3.65 Å", "S4": "4 Sb (2 at 2.57 to 2.67 and 2 at 3.10 to 3.11 Å, the nearest two 89° apart) and 2 Cs at 3.47 and 3.49 Å", "S5 and S7": "2 Sb at 2.47 to 2.52 Å (91 to 99° apart) and 3 Cs at 3.49 to 4.00 Å", "S6": "2 Sb at 2.47 and 2.53 Å (95° apart) and 3 Cs (1 at 3.59, 1 at 3.93 and 1 at 4.11 Å)"}, "shortest_distances_of_other_pairs_Å": {"Sb–Sb": 3.56}, "lowest_mixture_of_other_formulas": [{"formula": "Cs4Sb14S23", "space_group": "P-1", "share_of_atoms": 0.631, "formation_energy_eV_per_atom": -0.56, "structure_is_from": "the Materials Project"}, {"formula": "CsSbS2", "space_group": "P-1", "share_of_atoms": 0.369, "formation_energy_eV_per_atom": -0.896, "structure_is_by_analogy": true}], "energy_above_that_mixture_meV_per_atom": -3}, "notes_on_the_results": {"notes": ["Through its 4 S, each Sb shares edges with 2 Sb, and corners with 2 Sb (Sb–S–Sb 96 to 175°). That count leaves out Cs.", "The CsSbS₂ in the mixture lies 4 meV per atom below a measured form, which is in space group P2_1/c (COD 1530125).", "Learned potentials relaxed some other structures of this formula and put them higher, and DFT didn't calculate them, so one may still be lower. The nearest are in space groups C2/c and P-1, and are estimated to lie about 15 and 20 meV per atom higher.", "The relaxed crystal is itself among the listed phases, one from the Materials Project, and the Materials Project or the COD lists a sample in its space group.", "No moments survive from a start with parallel spins.", "The band gap is indirect, from a point near k = (0.22, 0, 0) to Γ. At their nearest, the two edges' k-points lie 0.13 Å⁻¹ apart. The least direct gap lies at Γ. Here k is in the reciprocal axes of the conventional cell."], "on_the_method": {"known_error": "On compounds with a large volume per atom in our tests, it missed measured formation enthalpies by 0.06 eV per atom and volumes by 1.7% on average. Its competing phases and elements may have used any of our builds. Put on one zero, their energies agreed within 0.13 meV per atom in nine of ten, but about one magnetic run in fifty ended in another state."}}, "run_times": {"relaxation_and_ground_state": ["The learned potential PET-MAD, first guess at the structure, which DFT may not use (52 atoms): 14 s on 4 vCPUs (AMD EPYC).", "r²SCAN+rVV10 single point, 3 runs (52 atoms): from 12 s (4 k-points) to 32 s (8 k-points, spin-polarised) on 16 vCPUs (AMD EPYC), summing to 73 s.", "r²SCAN+rVV10 relaxation (52 atoms, 8 k-points, 8 steps): 32 s on 16 vCPUs (Intel Xeon).", "r²SCAN+rVV10 single point with band energies, 3 runs (52 atoms, 8 k-points): from 13 s (bands at 8 k-points) to 49 s (bands at 46 k-points) on 16 vCPUs (AMD EPYC), summing to 84 s.", "r²SCAN+rVV10+SOC single point with band energies (52 atoms, 4 k-points, bands at 14 k-points): 1.8 min on 16 vCPUs (Intel Xeon).", "Together these used 79 vCPU-minutes."]}}